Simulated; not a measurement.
{"formula": "C8H3Cl3N2O2", "space_group": "P-1", "property": "Bader charges", "method": {"name": "r²SCAN+rVV10, with Bader's analysis of the density", "program": "our DFT code", "known_error": "In our tests on over 100 crystals, our DFT code's and VASP's mean charges of an element differed by 0.01 e in the median, and by about 0.3 e at most, in perchlorates, where our DFT code's match a calculation with all the electrons."}, "notes": ["Sites are numbered by element in the order of the structure's list, and are given only where an element's atoms differ by 0.05 e or more.", "A Bader charge is not an oxidation state: in a salt it's usually smaller, and in an alloy it also counts how the atoms share the space.", "Our own script averages the atoms' charges, and gives any maximum of the density on a bond between two like atoms of a non-metal or metalloid to those atoms.", "The remaining notes are on the crystal's structure and ground state.", "In a crystal of molecules, the gap in r²SCAN+rVV10 was typically 35 to 45% narrower than by G₀W₀ in our tests."], "structure": {"cell": {"a": 6.202, "b": 8.972, "c": 9.235, "alpha": 109.46, "beta": 95.89, "gamma": 103.59}, "sites": [["C", "2i", 0.0096, 0.2017, 0.2432], ["C", "2i", 0.0695, 0.4952, 0.7209], ["C", "2i", 0.0971, 0.4606, 0.2002], ["C", "2i", 0.1387, 0.3083, 0.1821], ["C", "2i", 0.1633, 0.7587, 0.6799], ["C", "2i", 0.1961, 0.6016, 0.6578], ["C", "2i", 0.3074, 0.2625, 0.1002], ["C", "2i", 0.315, 0.8636, 0.6142], ["H", "2i", 0.3346, 0.0852, 0.7834], ["H", "2i", 0.4005, 0.6307, 0.5272], ["H", "2i", 0.4658, 0.094, 0.6261], ["O", "2i", 0.3469, 0.5498, 0.579], ["O", "2i", 0.3978, 0.7941, 0.5005], ["N", "2i", 0.3654, 0.0266, 0.6768], ["N", "2i", 0.4421, 0.2225, 0.0302], ["Cl", "2i", 0.0871, 0.0253, 0.2258], ["Cl", "2i", 0.1277, 0.3122, 0.6952], ["Cl", "2i", 0.2571, 0.5877, 0.1248]], "relaxed_in": "r²SCAN+rVV10", "starting_structure": "a measured one from the Crystallography Open Database"}, "values": {"mean_charges_e": {"C": 0.49, "H": 0.55, "O": -1.22, "N": -1.3, "Cl": -0.17}, "charges_of_unlike_sites_e": {"C1": 0.12, "C2": 0.16, "C3": 0.15, "C4": 0.19, "C5": 0.05, "C6": 0.72, "C7": 0.96, "C8": 1.55, "H1": 0.48, "H2": 0.66, "H3": 0.51}, "mean_basin_volumes_Å3": {"C": 8.4, "H": 2.3, "O": 15.8, "N": 18.9, "Cl": 28.1}}, "ground_state": {"method": "r²SCAN+rVV10", "program": "our DFT code", "energy_above_hull_meV_per_atom": 217, "magnetic_order": "none"}, "run_times": {"this_property": ["Our DFT code, r²SCAN+rVV10 single point with Bader charges (36 atoms, 96 k-points): 29 s on 16 vCPUs (AMD EPYC)."]}}